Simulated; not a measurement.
{"material": "amorphous SiO₂/largely crystalline HfO₂ with an oxide layer of 50% Al and 50% Bi", "family": "dipole layers between amorphous silica and largely crystalline hafnia", "design": {"dopant": "Bi", "codopant": "Al", "share": 50}, "added_cations_1e14_per_cm2": {"Al": 3.63, "Bi": 3.63}, "method": "Learned potentials made this structure. NEP89 quenched the two films, and PET-MAD relaxed them, and then, with every mass set to 25 u, melted the middle of the stack at 5000 K, held it at 3200 K for 4.5 ps, cooled it to 1400 K in 9 ps and then to 100 K, and relaxed it. r²SCAN at 500 eV (PAW, Γ point, dipole correction) then relaxed it for up to 12 steps, towards 0.12 eV/Å. Atoms tagged 0 stayed where the potentials put them, and those tagged 2 moved as one body. The undoped stacks' and crystalline oxides' values were calculated beforehand in the DFT code, with the same PAW files. A threshold shift is the vacuum step of a blank, which is the same stack with a layer of HfO₂, less this stack's.", "check_against_measurements": "This method missed its check: for six elements, differences between mean shifts were 0.32 V off, where 0.25 was allowed and predicting no change gives 0.44. That supports a large change's direction, and not its size. The other quantities are unchecked. Measured with Al alone, in other stacks: +40 mV for each 10¹⁴/cm² (Suarez-Segovia et al., IEEE Electron Device Letters), and +0.12 V for 0.56 nm of its oxide (Zheng et al., IEEE Transactions on Electron Devices, 2022). No measured shift was compared for Bi.", "limits": "There is no silicon channel, gate metal or fixed charge, and the layer was put at the interface by hand. The potentials have no explicit long-range electrostatics. PET-MAD's energies favour large dipoles more than r²SCAN's do, so it probably exaggerates differences between layers. The slab's free faces can set its gap. The melt's height is fixed by an assumed volume for each oxide, which the added thickness mostly repeats.", "note": "This is one small glass. Its step scatters from glass to glass by 0.6 to 1.2 V, depending on the layer, so only the mean of many is a prediction. A state's shares are as the DFT code divides it among the atoms, and another division would give other shares.", "zero_of_the_shifts": "The blank only adds HfO₂ to HfO₂, which should shift nothing, yet its vacuum step lies 0.26 ± 0.05 V from that of the stack with no layer, for an unknown cause. So the zero of these shifts is unsure by about that much, and those from the blank were mostly more negative than the measured ones.", "threshold_shift_of_all_cells_V": {"mean": -0.333, "standard_error": 0.073, "cells": 126, "mean_from_the_stack_with_no_layer": -0.07}, "r2SCAN": {"vacuum_step_hafnia_less_silica_eV": -1.468, "slab_gap_eV": 3.851, "highest_filled_state_shares": {"O": 0.95, "Si": 0.0, "Hf": 0.04, "Al": 0.0, "Bi": 0.0}, "lowest_empty_state_shares": {"O": 0.44, "Si": 0.0, "Hf": 0.19, "Al": 0.0, "Bi": 0.37}, "threshold_shift_V": 0.584, "largest_force_left_eV_per_angstrom": 0.032, "dopants": {"Al": {"effective_coordination_number": 4.15, "oxygen_bond_angstrom": 1.795, "share_of_its_oxygens_on_Si": 0.47, "share_of_its_oxygens_on_Hf": 0.47}, "Bi": {"effective_coordination_number": 3.59, "oxygen_bond_angstrom": 2.206, "share_of_its_oxygens_on_Si": 0.14, "share_of_its_oxygens_on_Hf": 0.86}}, "Si_O_Si_bridges": 42, "oxygens_on_one_Si": 12, "O_O_bonds": 0}, "structure_from_the_learned_potentials": {"cell_angstrom": [10.5, 10.5, 29.0], "elements": "O Si O O O O Si O O O Si O O Si O O Si Si Si O O Si O O O Si Si O Si O O O Si O O Si Si O O Si O Si O Si O O O O Si Si O O Si O O Si O O Si O O O O O O O Si O O O Si O O O Hf O O O O O Hf O O Hf O O Hf O O O Hf O O O Hf O O O Hf O Hf O O O O O O O O O O O Hf O O Hf Hf Hf O O Hf O O Hf Hf Hf Hf Hf Hf Hf O O O Hf Hf Hf O O O O O O Hf O O Al Al O O O O O Bi Bi Bi O O O Bi O O Al O Al", "tags": "01001000101100110111010010110011010010011000100000010010000101110110111111221222111211221221211221211122211212222211212222212122211111112111121211111111111111111111", "positions_angstrom": [[7.891, 5.193, 6.367], [9.395, 1.743, 10.32], [6.822, 0.282, 8.097], [1.609, 0.13, 8.047], [1.71, 2.195, 10.23], [0.536, 1.276, 5.926], [8.693, 3.921, 7.031], [8.406, 7.182, 8.068], [8.039, 7.564, 11.952], [0.491, 7.145, 7.961], [9.124, 4.621, 10.161], [7.843, 1.794, 9.894], [2.058, 3.404, 5.417], [9.74, 7.282, 9.007], [9.934, 6.042, 10.051], [6.72, 9.026, 10.289], [4.563, 2.6, 8.306], [3.132, 9.271, 10.222], [6.076, 6.943, 14.164], [7.987, 5.0, 11.265], [5.439, 8.671, 7.8], [0.172, 9.629, 10.882], [3.94, 5.146, 5.278], [1.858, 6.798, 5.688], [4.466, 6.448, 10.331], [4.308, 0.776, 5.977], [8.234, 6.037, 12.511], [1.691, 10.134, 10.419], [6.03, 9.64, 8.951], [7.02, 7.79, 5.894], [6.966, 9.846, 12.882], [2.245, 2.499, 14.888], [7.302, 1.797, 8.363], [9.91, 8.696, 9.779], [4.41, 7.724, 5.532], [0.564, 7.515, 6.364], [0.066, 0.366, 14.546], [9.622, 7.086, 5.736], [4.414, 2.258, 5.228], [2.699, 3.527, 10.462], [9.745, 0.437, 11.197], [1.221, 1.483, 8.85], [6.127, 2.892, 8.403], [3.434, 6.524, 6.014], [7.073, 5.737, 13.637], [3.928, 3.719, 7.351], [5.436, 10.142, 5.62], [4.317, 1.161, 7.569], [8.194, 6.815, 6.488], [3.628, 3.622, 5.762], [8.135, 2.38, 7.079], [5.592, 7.599, 12.625], [0.884, 2.815, 6.346], [3.536, 6.479, 7.624], [10.114, 1.383, 8.919], [1.424, 10.497, 6.425], [8.848, 4.271, 8.592], [2.868, 0.084, 5.689], [5.616, 8.594, 6.183], [9.789, 3.262, 10.802], [0.703, 9.109, 6.107], [8.439, 1.08, 17.947], [2.446, 4.984, 9.715], [3.546, 8.901, 11.728], [10.112, 3.799, 6.258], [4.039, 2.848, 9.809], [3.264, 6.39, 9.244], [1.507, 2.741, 7.862], [4.464, 10.02, 9.596], [0.394, 8.852, 12.252], [6.817, 8.626, 11.876], [2.587, 7.891, 9.497], [7.16, 2.565, 15.899], [6.793, 0.763, 20.002], [10.264, 0.562, 22.242], [8.517, 9.946, 21.955], [9.984, 0.818, 20.072], [6.765, 9.624, 23.767], [8.515, 7.223, 21.763], [8.512, 1.973, 21.756], [0.869, 7.235, 13.203], [4.551, 6.266, 17.754], [2.563, 4.779, 15.996], [5.014, 8.477, 23.344], [10.355, 5.834, 20.004], [1.515, 7.084, 15.03], [1.513, 8.479, 23.348], [1.513, 4.7, 21.958], [6.687, 3.294, 19.367], [5.013, 9.947, 21.953], [8.513, 3.224, 23.342], [9.191, 3.472, 18.352], [8.514, 4.698, 21.956], [5.248, 0.965, 17.819], [8.694, 7.132, 19.488], [3.265, 1.932, 23.712], [3.268, 7.183, 23.72], [2.496, 6.491, 12.485], [6.764, 5.812, 22.247], [8.915, 6.192, 17.841], [6.91, 10.19, 17.961], [4.144, 3.434, 18.526], [5.011, 4.699, 21.957], [6.76, 7.184, 23.715], [6.763, 1.932, 23.71], [3.547, 0.716, 19.995], [1.524, 6.49, 17.792], [5.01, 7.224, 21.76], [0.385, 1.43, 13.33], [5.011, 1.973, 21.756], [10.26, 1.93, 23.715], [1.513, 9.948, 21.955], [3.263, 0.562, 22.241], [1.51, 7.226, 21.766], [1.519, 10.096, 14.71], [8.392, 2.19, 19.686], [8.515, 8.476, 23.346], [3.71, 9.996, 18.408], [3.262, 9.625, 23.768], [1.51, 1.975, 21.758], [5.012, 3.224, 23.342], [10.265, 9.623, 23.771], [10.261, 7.181, 23.724], [1.592, 7.09, 19.701], [10.263, 5.814, 22.25], [0.075, 4.992, 17.823], [1.512, 3.226, 23.344], [6.765, 0.561, 22.24], [3.262, 5.814, 22.249], [8.998, 2.575, 16.512], [5.481, 8.921, 18.684], [6.806, 10.478, 15.945], [0.012, 8.383, 19.692], [3.11, 6.76, 16.233], [4.879, 7.121, 19.559], [2.804, 2.857, 16.941], [6.763, 4.372, 23.77], [6.758, 6.425, 19.959], [3.057, 8.464, 19.476], [3.286, 5.991, 20.183], [6.987, 7.999, 14.924], [10.263, 4.371, 23.772], [5.07, 2.086, 19.665], [3.262, 4.372, 23.772], [2.674, 3.506, 12.1], [3.963, 7.207, 11.843], [2.938, 10.301, 15.689], [4.704, 6.55, 14.903], [8.36, 8.939, 18.52], [4.734, 3.055, 16.108], [3.328, 8.834, 16.625], [4.303, 0.63, 14.992], [1.257, 4.304, 14.388], [2.505, 1.451, 12.991], [5.831, 4.385, 17.379], [2.58, 0.766, 17.202], [10.276, 1.251, 15.896], [1.345, 3.465, 18.066], [10.297, 10.072, 18.451], [10.138, 4.209, 15.934], [9.768, 5.995, 13.068], [7.568, 9.603, 14.537], [9.3, 9.87, 14.473], [5.628, 1.487, 15.859]]}, "structure_after_r2SCAN": {"cell_angstrom": [10.5, 10.5, 29.0], "elements": "O Si O O O O Si O O O Si O O Si O O Si Si Si O O Si O O O Si Si O Si O O O Si O O Si Si O O Si O Si O Si O O O O Si Si O O Si O O Si O O Si O O O O O O O Si O O O Si O O O Hf O O O O O Hf O O Hf O O Hf O O O Hf O O O Hf O O O Hf O Hf O O O O O O O O O O O Hf O O Hf Hf Hf O O Hf O O Hf Hf Hf Hf Hf Hf Hf O O O Hf Hf Hf O O O O O O Hf O O Al Al O O O O O Bi Bi Bi O O O Bi O O Al O Al", "tags": "01001000101100110111010010110011010010011000100000010010000101110110111111221222111211221221211221211122211212222211212222212122211111112111121211111111111111111111", "positions_angstrom": [[7.891, 5.193, 6.367], [9.405, 1.709, 10.327], [6.822, 0.282, 8.097], [1.609, 0.13, 8.047], [1.746, 2.196, 10.216], [0.536, 1.276, 5.926], [8.693, 3.921, 7.031], [8.406, 7.182, 8.068], [8.225, 7.528, 11.842], [0.491, 7.145, 7.961], [9.19, 4.594, 10.137], [7.856, 1.792, 9.894], [2.058, 3.404, 5.417], [9.74, 7.282, 9.007], [9.984, 6.024, 10.022], [6.802, 9.015, 10.231], [4.563, 2.6, 8.306], [3.16, 9.236, 10.249], [6.317, 6.958, 14.053], [8.079, 4.961, 11.259], [5.439, 8.671, 7.8], [0.218, 9.61, 10.883], [3.94, 5.146, 5.278], [1.858, 6.798, 5.688], [4.564, 6.457, 10.269], [4.308, 0.776, 5.977], [8.437, 6.021, 12.449], [1.741, 10.122, 10.434], [6.03, 9.64, 8.951], [7.02, 7.79, 5.894], [7.261, 9.833, 12.781], [2.601, 2.446, 14.735], [7.302, 1.797, 8.363], [9.935, 8.697, 9.775], [4.41, 7.724, 5.532], [0.564, 7.515, 6.364], [0.431, 0.284, 14.408], [9.622, 7.086, 5.736], [4.414, 2.258, 5.228], [2.744, 3.516, 10.444], [9.765, 0.403, 11.206], [1.221, 1.483, 8.85], [6.127, 2.892, 8.403], [3.434, 6.524, 6.014], [7.291, 5.731, 13.583], [3.928, 3.719, 7.351], [5.436, 10.142, 5.62], [4.317, 1.161, 7.569], [8.194, 6.815, 6.488], [3.628, 3.622, 5.762], [8.135, 2.38, 7.079], [5.797, 7.619, 12.528], [0.884, 2.815, 6.346], [3.536, 6.479, 7.624], [10.121, 1.352, 8.925], [1.424, 10.497, 6.425], [8.848, 4.271, 8.592], [2.868, 0.084, 5.689], [5.616, 8.594, 6.183], [9.845, 3.228, 10.776], [0.703, 9.109, 6.107], [8.897, 1.021, 17.772], [2.502, 4.977, 9.72], [3.597, 8.847, 11.751], [10.112, 3.799, 6.258], [4.077, 2.824, 9.816], [3.312, 6.383, 9.241], [1.507, 2.741, 7.862], [4.49, 10.0, 9.629], [0.494, 8.782, 12.212], [7.024, 8.613, 11.792], [2.611, 7.864, 9.527], [7.557, 2.528, 15.754], [7.261, 0.69, 19.814], [10.753, 0.481, 22.057], [9.006, 9.865, 21.77], [10.464, 0.744, 19.878], [7.254, 9.543, 23.582], [9.004, 7.142, 21.578], [9.001, 1.892, 21.571], [1.079, 7.2, 13.164], [4.982, 6.224, 17.567], [2.946, 4.734, 15.811], [5.503, 8.396, 23.159], [10.814, 5.77, 19.831], [1.798, 7.084, 14.964], [2.002, 8.397, 23.163], [2.002, 4.619, 21.773], [7.15, 3.221, 19.192], [5.502, 9.866, 21.768], [9.002, 3.143, 23.157], [9.646, 3.409, 18.187], [9.004, 4.617, 21.771], [5.688, 0.928, 17.652], [9.162, 7.076, 19.304], [3.754, 1.85, 23.526], [3.758, 7.102, 23.535], [2.688, 6.398, 12.446], [7.253, 5.73, 22.062], [9.361, 6.137, 17.661], [7.354, 10.143, 17.82], [4.586, 3.386, 18.367], [5.501, 4.618, 21.772], [7.25, 7.102, 23.53], [7.252, 1.851, 23.525], [4.028, 0.644, 19.837], [1.954, 6.423, 17.64], [5.499, 7.143, 21.575], [0.736, 1.309, 13.164], [5.501, 1.892, 21.571], [10.749, 1.849, 23.53], [2.002, 9.867, 21.77], [3.752, 0.481, 22.056], [2.0, 7.145, 21.58], [1.904, 10.042, 14.567], [8.865, 2.119, 19.512], [9.004, 8.395, 23.161], [4.15, 9.947, 18.245], [3.752, 9.543, 23.583], [1.999, 1.894, 21.573], [5.501, 3.143, 23.157], [10.754, 9.542, 23.586], [10.75, 7.1, 23.539], [2.059, 7.02, 19.538], [10.752, 5.733, 22.065], [0.501, 4.921, 17.645], [2.001, 3.145, 23.159], [7.255, 0.48, 22.055], [3.752, 5.733, 22.064], [9.399, 2.525, 16.343], [5.923, 8.873, 18.508], [7.207, 10.453, 15.809], [0.477, 8.323, 19.499], [3.427, 6.736, 16.117], [5.343, 7.066, 19.366], [3.22, 2.835, 16.781], [7.252, 4.291, 23.584], [7.224, 6.372, 19.766], [3.51, 8.398, 19.291], [3.762, 5.93, 20.0], [7.252, 7.998, 14.802], [10.752, 4.29, 23.587], [5.529, 2.038, 19.488], [3.751, 4.291, 23.586], [2.814, 3.469, 12.073], [4.133, 7.176, 11.816], [3.329, 10.266, 15.548], [4.937, 6.549, 14.734], [8.809, 8.877, 18.32], [5.136, 3.025, 15.94], [3.71, 8.8, 16.477], [4.696, 0.586, 14.848], [1.659, 4.264, 14.188], [2.84, 1.365, 12.871], [6.262, 4.334, 17.208], [3.004, 0.738, 17.053], [10.684, 1.196, 15.742], [1.8, 3.434, 17.948], [10.748, 10.009, 18.241], [10.535, 4.142, 15.775], [9.968, 5.975, 13.001], [7.91, 9.57, 14.408], [9.651, 9.798, 14.382], [6.024, 1.441, 15.72]]}, "run_times": ["melt and quench of 2 cells with the learned potential PET-MAD, 64 runs (164 atoms): 3,528 to 5,524 s each on 4 vCPUs (AMD EPYC).", "r²SCAN relaxation, 128 runs (164 atoms): 132 to 892 s each on 16 vCPUs (AMD EPYC, Intel Xeon).", "HSE06 single point, 4 runs (164 atoms): 434 to 742 s each on 16 vCPUs (AMD EPYC, Intel Xeon)."]}